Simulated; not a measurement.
{"formula": "Ba5As4", "space_group": "Cmce", "property": "infrared spectrum", "method": {"name": "r²SCAN+rVV10, from the harmonic vibrations at Γ and the Born charges, with the response to a field in r²SCAN", "program": "dft", "known_error": "In our tests of r²SCAN on 200 measured infrared and Raman lines of 41 crystals, half of the frequencies were within 1.6% and nine in ten within 7%, soft ones worst, but no intensity was compared with a measurement."}, "notes": ["By symmetry, the optical modes are 6Ag + 6B1g + 6B2g + 6B3g, seen in Raman spectra alone; 8B1u + 8B2u + 5B3u, seen in infrared spectra alone; and 6Au, seen in neither.", "Only a few kinds of bond are examined in naming a mode's motion, so it may also stretch others.", "The lines are at their harmonic, transverse frequencies. Stability away from Γ wasn't calculated. Intensities are areas, averaged over directions and for a mole of the formula as it's written. A relative one has the largest as 100, and is null where symmetry forbids the line. Brackets give the direction of the field that is absorbed. Only the main shares of the kinetic energy are given."], "caution": "The crystal's structure or ground state is in some doubt; see the notes after the results.", "structure": {"cell": {"a": 16.849, "b": 8.544, "c": 8.618}, "sites": [["Ba", "4a", 0, 0, 0], ["Ba", "16g", 0.1469, 0.1689, 0.3357], ["As", "8d", 0.198, 0, 0], ["As", "8f", 0, 0.1051, 0.6042]], "relaxed_in": "r²SCAN+rVV10", "starting_structure": "a calculated one from the Open Quantum Materials Database"}, "values": {"infrared_active_lines": 21, "strongest_line_cm-1": 111, "its_intensity_km_per_mol": 491, "total_intensity_km_per_mol": 2153, "highest_polar_longitudinal_frequency_cm-1": 167, "lines": [{"frequency_cm-1": 33, "symmetry": "B1u (∥ c)", "relative_intensity": 6, "raman_active": false, "kinetic_energy": "Ba 77%, As 23%"}, {"frequency_cm-1": 40, "symmetry": "B2u (∥ b)", "relative_intensity": 4, "raman_active": false, "kinetic_energy": "Ba 89%"}, {"frequency_cm-1": 44, "symmetry": "B1g", "relative_intensity": null, "raman_active": true, "kinetic_energy": "Ba 87%"}, {"frequency_cm-1": 48, "symmetry": "B1u (∥ c)", "relative_intensity": 0, "raman_active": false, "kinetic_energy": "Ba 84%, As 16%"}, {"frequency_cm-1": 58, "symmetry": "B2g", "relative_intensity": null, "raman_active": true, "kinetic_energy": "Ba 97%"}, {"frequency_cm-1": 58, "symmetry": "Au", "relative_intensity": null, "raman_active": false, "kinetic_energy": "Ba 63%, As 37%"}, {"frequency_cm-1": 61, "symmetry": "B3u (∥ a)", "relative_intensity": 8, "raman_active": false, "kinetic_energy": "Ba 88%"}, {"frequency_cm-1": 66, "symmetry": "Au", "relative_intensity": null, "raman_active": false, "kinetic_energy": "Ba 99%"}, {"frequency_cm-1": 67, "symmetry": "B2u (∥ b)", "relative_intensity": 2, "raman_active": false, "kinetic_energy": "Ba 95%"}, {"frequency_cm-1": 68, "symmetry": "B1u (∥ c)", "relative_intensity": 4, "raman_active": false, "kinetic_energy": "Ba 81%, As 19%"}, {"frequency_cm-1": 68, "symmetry": "Ag", "relative_intensity": null, "raman_active": true, "kinetic_energy": "Ba 91%"}, {"frequency_cm-1": 69, "symmetry": "B3g", "relative_intensity": null, "raman_active": true, "kinetic_energy": "Ba 87%"}, {"frequency_cm-1": 69, "symmetry": "B1g", "relative_intensity": null, "raman_active": true, "kinetic_energy": "Ba 95%"}, {"frequency_cm-1": 76, "symmetry": "B2u (∥ b)", "relative_intensity": 4, "raman_active": false, "kinetic_energy": "As 68%, Ba 32%", "motion": "shifts As₂ groups"}, {"frequency_cm-1": 77, "symmetry": "B3u (∥ a)", "relative_intensity": 0, "raman_active": false, "kinetic_energy": "Ba 100%"}, {"frequency_cm-1": 80, "symmetry": "B2g", "relative_intensity": null, "raman_active": true, "kinetic_energy": "Ba 75%, As 25%"}, {"frequency_cm-1": 81, "symmetry": "B1u (∥ c)", "relative_intensity": 30, "raman_active": false, "kinetic_energy": "As 70%, Ba 30%", "motion": "shifts As₂ groups"}, {"frequency_cm-1": 82, "symmetry": "B1g", "relative_intensity": null, "raman_active": true, "kinetic_energy": "Ba 77%, As 23%"}, {"frequency_cm-1": 83, "symmetry": "Au", "relative_intensity": null, "raman_active": false, "kinetic_energy": "Ba 67%, As 33%"}, {"frequency_cm-1": 84, "symmetry": "Ag", "relative_intensity": null, "raman_active": true, "kinetic_energy": "Ba 98%"}, {"frequency_cm-1": 84, "symmetry": "B2u (∥ b)", "relative_intensity": 20, "raman_active": false, "kinetic_energy": "As 63%, Ba 37%", "motion": "shifts As₂ groups"}, {"frequency_cm-1": 89, "symmetry": "B2u (∥ b)", "relative_intensity": 9, "raman_active": false, "kinetic_energy": "Ba 86%"}, {"frequency_cm-1": 89, "symmetry": "B1u (∥ c)", "relative_intensity": 5, "raman_active": false, "kinetic_energy": "Ba 76%, As 24%"}, {"frequency_cm-1": 95, "symmetry": "B3u (∥ a)", "relative_intensity": 1, "raman_active": false, "kinetic_energy": "Ba 99%"}, {"frequency_cm-1": 96, "symmetry": "B3g", "relative_intensity": null, "raman_active": true, "kinetic_energy": "As 55%, Ba 45%"}, {"frequency_cm-1": 96, "symmetry": "B2g", "relative_intensity": null, "raman_active": true, "kinetic_energy": "Ba 83%, As 17%"}, {"frequency_cm-1": 99, "symmetry": "B3g", "relative_intensity": null, "raman_active": true, "kinetic_energy": "Ba 60%, As 40%"}, {"frequency_cm-1": 102, "symmetry": "B1g", "relative_intensity": null, "raman_active": true, "kinetic_energy": "As 97%", "motion": "turns As₂ groups"}, {"frequency_cm-1": 103, "symmetry": "B2g", "relative_intensity": null, "raman_active": true, "kinetic_energy": "As 85%, Ba 15%", "motion": "turns As₂ groups"}, {"frequency_cm-1": 106, "symmetry": "Ag", "relative_intensity": null, "raman_active": true, "kinetic_energy": "As 94%", "motion": "turns As₂ groups"}, {"frequency_cm-1": 108, "symmetry": "Au", "relative_intensity": null, "raman_active": false, "kinetic_energy": "Ba 58%, As 42%"}, {"frequency_cm-1": 111, "symmetry": "B1u (∥ c)", "relative_intensity": 36, "raman_active": false, "kinetic_energy": "As 79%, Ba 21%", "motion": "shifts As₂ groups"}, {"frequency_cm-1": 111, "symmetry": "B3u (∥ a)", "relative_intensity": 100, "raman_active": false, "kinetic_energy": "As 65%, Ba 35%", "motion": "shifts As₂ groups"}, {"frequency_cm-1": 112, "symmetry": "Ag", "relative_intensity": null, "raman_active": true, "kinetic_energy": "Ba 90%"}, {"frequency_cm-1": 113, "symmetry": "B3g", "relative_intensity": null, "raman_active": true, "kinetic_energy": "Ba 98%"}, {"frequency_cm-1": 116, "symmetry": "B1g", "relative_intensity": null, "raman_active": true, "kinetic_energy": "As 82%, Ba 18%"}, {"frequency_cm-1": 118, "symmetry": "B2u (∥ b)", "relative_intensity": 38, "raman_active": false, "kinetic_energy": "As 50%, Ba 50%"}, {"frequency_cm-1": 120, "symmetry": "Au", "relative_intensity": null, "raman_active": false, "kinetic_energy": "Ba 59%, As 41%"}, {"frequency_cm-1": 123, "symmetry": "B1u (∥ c)", "relative_intensity": 29, "raman_active": false, "kinetic_energy": "Ba 52%, As 48%"}, {"frequency_cm-1": 125, "symmetry": "B1u (∥ c)", "relative_intensity": 33, "raman_active": false, "kinetic_energy": "As 90%"}, {"frequency_cm-1": 129, "symmetry": "B3g", "relative_intensity": null, "raman_active": true, "kinetic_energy": "As 90%"}, {"frequency_cm-1": 130, "symmetry": "B2g", "relative_intensity": null, "raman_active": true, "kinetic_energy": "As 77%, Ba 23%"}, {"frequency_cm-1": 131, "symmetry": "Ag", "relative_intensity": null, "raman_active": true, "kinetic_energy": "As 86%"}, {"frequency_cm-1": 132, "symmetry": "B2u (∥ b)", "relative_intensity": 64, "raman_active": false, "kinetic_energy": "As 62%, Ba 38%"}, {"frequency_cm-1": 132, "symmetry": "Au", "relative_intensity": null, "raman_active": false, "kinetic_energy": "Ba 53%, As 47%"}, {"frequency_cm-1": 133, "symmetry": "B3u (∥ a)", "relative_intensity": 44, "raman_active": false, "kinetic_energy": "As 91%"}, {"frequency_cm-1": 137, "symmetry": "B1g", "relative_intensity": null, "raman_active": true, "kinetic_energy": "As 79%, Ba 21%"}, {"frequency_cm-1": 141, "symmetry": "B2u (∥ b)", "relative_intensity": 2, "raman_active": false, "kinetic_energy": "As 97%"}, {"frequency_cm-1": 147, "symmetry": "B2g", "relative_intensity": null, "raman_active": true, "kinetic_energy": "As 94%"}, {"frequency_cm-1": 211, "symmetry": "Ag", "relative_intensity": null, "raman_active": true, "kinetic_energy": "As 100%", "motion": "stretches As–As"}, {"frequency_cm-1": 211, "symmetry": "B3g", "relative_intensity": null, "raman_active": true, "kinetic_energy": "As 100%", "motion": "stretches As–As"}]}, "ground_state": {"method": "r²SCAN+rVV10", "program": "dft", "energy_above_hull_meV_per_atom": 0, "magnetic_order": "none"}, "notes_on_the_results": {"notes": ["The Born charges, as means over directions and each element's atoms, are 2.44 for Ba and −3.05 for As. A line's dipole needn't follow from the mean Born charges, since their principal values run from 2.09 to 3.36 for Ba and from −3.81 to −2.42 for As.", "The remaining notes are on the crystal's structure and ground state.", "At its size, the gap in r²SCAN+rVV10 is typically 20 to 40% too narrow, by our tests, and can be under half the real one."]}, "run_times": {"this_property": ["r²SCAN+rVV10 finite-difference Γ-point phonons with their ground state (18 atoms, 36 k-points): 2.9 min on 16 vCPUs (Intel Xeon).", "r²SCAN DFPT permittivity and Born charges with their ground state (18 atoms, 36 k-points, further k-points of its own for the field's response): 65 s on 16 vCPUs (Intel Xeon).", "Together these used 64 vCPU-minutes."]}}